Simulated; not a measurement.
{"compound": "Cd2(S2CNEt2)4", "formula": "C20H40Cd2N4S8", "g_per_mol": 817.9, "ligands_with_charges_guessed_from_their_bond_lengths": {"S2CNEt2": "CCN(CC)C(=S)[S-], bound 2 by 2 S, 2 by 2 S to 2 metal atoms"}, "crystal": "The start is a measured structure (at 223 K, Dee and Tiekink, 2002, Zeitschrift f\\\"ur Kristallographie - New Crystal Structures 217 85; COD 8100548). As it's used here, it's in P2_1/c and is made of molecules, with 2 C20H40Cd2N4S8 in a primitive cell.", "method": "Plane-wave PAW DFT in VASP 6.6.1, at 520 eV, without spin–orbit coupling. rev-vdW-DF2 relaxed the crystal, with its cell and in its starting symmetry unless a mode at Γ proved clearly unstable, and the free molecule. r²SCAN-D4, r²SCAN+rVV10 and, in all but the dearest crystals, PBE0-D4 are single points on those structures. The compound is taken to stay this crystal and to evaporate whole: melting, other crystal forms, the loss of a ligand and decomposition weren't calculated, so a value doesn't show that it can be sublimed. Each molecule is in a cube that keeps it over 9 Å from its images, with a dipole correction. The crystal's k-mesh is 2×2×1 for its energies, in a primitive cell of 9.5×10.7×16.0 Å, and repeats over at least 10.5 Å for its relaxation. PBE0's exact exchange is cut off at 7 Å in both phases. No other size of molecule was tried in the vapour. Every method shares rev-vdW-DF2's harmonic vibrations. The crystal has no thermal expansion or disorder, which overstates the entropy of sublimation and the pressure. The gas is ideal, with one conformer and any mirror image. Above its melting point the real pressure is the liquid's, which is lower. The vibrations come from finite differences, of 0.007 Å in the gas and 0.015 Å in the crystal, in a cell of 296 atoms at one k-point, with Phonopy and no dipole–dipole correction. Imaginary modes count as real, and none as under 8 cm⁻¹. By our own approximation, each group that can turn has a weak further spring, so that its entropy tends to a free rotor's and doesn't grow without limit.", "known_errors": ["In a check against measurements, rev-vdW-DF2 met our marks for enthalpies and temperatures, but missed our mark for changes between like compounds. They're mostly halides, carbonyls, cyclopentadienyls and β-diketonates, with no amide or alkoxide. Some vibrations, single points and gases' shapes were redone after its first scores.", "On 69 measured crystals the enthalpy's mean error was 13% in rev-vdW-DF2, 13% in r²SCAN-D4, 19% in r²SCAN+rVV10 and 11% in PBE0-D4, with biases of +8%, +3%, +17% and +3%. Part of that is the measurements', as two of one compound differ by 13% on average, in the 39 that have several. In rev-vdW-DF2 the change between 92 like pairs was off by 14 kJ/mol (81% of its mean size), with the right sign in 40 of the 53 changes of 10 kJ/mol or more.", "On 29, the kelvins at which a measured pressure is reached were off by 8%, 12%, 8% and 12%, in that order of methods, and the pressures by a mean 1.0, 1.6, 1.0 and 1.7 powers of ten. For the 16 metal-organics, hypothetical packings included, log10 of the calculated pressure over the measured one averaged +1.2, +1.9, +0.1 and +2.4, and 9 M(acac)3's entropies of sublimation were 12 to 20% too high, which r²SCAN+rVV10's high enthalpies offset.", "Hypothetical packings were off by 24% in 25 enthalpies and 15% in 6 temperatures, in rev-vdW-DF2. The worst temperature, ZrBr4's, was off by -44%.", "A second DFT program, our DFT code, repeated 44 early crystals' static energies on the same structures. It differed by a mean 1.5% in r²SCAN+rVV10, but was always lower in rev-vdW-DF2: by 4 to 7% for compounds with carbon, and by up to 18% for halides.", "In small crystals, 680 eV (six tested) or finer grids (five) moved the static energies by 0.6% at most. Another 3 Å on the least vacuum and the mesh's least repeat (eleven) moved them by up to 0.3%, or 2% in SbI3. A larger cell for the vibrations moved six crystals' entropies by up to 1.6%, and their lowest optical modes by up to 7%, but in 39 whose first cell had forces of over 0.04 eV/Å it moved the entropy by up to 6%, and in 17 of those a low mode by 10 to 58%. ", "For a random 30 early molecules of over 35 atoms, a longer search of the gas's shapes, from another seed, gained at most 0.6 kJ/mol (0.3% of the static energy). "], "spin": {"net_unpaired_electrons": "0", "about": "No other spin of the crystal's own molecule was calculated. The monomer's spin was chosen separately."}, "sublimation": [{"change": "Cd2(S2CNEt2)4, crystal → Cd2(S2CNEt2)4, gas", "static_energy_kJ_per_mol": {"rev-vdW-DF2": 253.5, "r²SCAN-D4": 225.0, "r²SCAN+rVV10": 257.0, "PBE0-D4": 223.2, "range": "33.8 kJ/mol, 14% of their mean size"}, "enthalpy_at_298_K_kJ_per_mol": {"rev-vdW-DF2": 250.0, "r²SCAN-D4": 221.5, "r²SCAN+rVV10": 253.5, "PBE0-D4": 219.8, "range": "33.7 kJ/mol, 14% of their mean size"}, "entropy_at_298_K_and_1_bar_J_per_mol_K": 331, "zero_point_change_kJ_per_mol": -5.4}, {"change": "1/2 Cd2(S2CNEt2)4, crystal → CdC10H20N2S4 (the monomer), gas", "static_energy_kJ_per_mol": {"rev-vdW-DF2": 168.8, "r²SCAN-D4": 157.3, "r²SCAN+rVV10": 174.8, "PBE0-D4": 158.4, "range": "17.5 kJ/mol, 11% of their mean size"}, "enthalpy_at_298_K_kJ_per_mol": {"rev-vdW-DF2": 165.4, "r²SCAN-D4": 153.8, "r²SCAN+rVV10": 171.3, "PBE0-D4": 154.9, "range": "17.5 kJ/mol, 11% of their mean size"}, "entropy_at_298_K_and_1_bar_J_per_mol_K": 257, "zero_point_change_kJ_per_mol": -3.1}], "vapour_pressure_over_the_crystal": {"°C": [25, 200, 250, 300], "log10_Pa": {"r²SCAN-D4": [-8.5, 1.4, 3.0, 4.3], "r²SCAN+rVV10": [-11.6, -0.6, 1.2, 2.7], "PBE0-D4": [-8.7, 1.2, 2.8, 4.2]}, "K_at_which_it_is_133_Pa_(1_Torr)": {"rev-vdW-DF2": 534, "r²SCAN-D4": 496, "r²SCAN+rVV10": 554, "PBE0-D4": 499, "range": "58 K, 11% of their mean size"}, "share_of_the_molecules_there": {"Cd2(S2CNEt2)4": {"rev-vdW-DF2": 3.8e-05, "r²SCAN-D4": 0.00054, "r²SCAN+rVV10": 0.00013, "PBE0-D4": 0.0012}, "CdC10H20N2S4 (the monomer)": {"rev-vdW-DF2": 1.0, "r²SCAN-D4": 1.0, "r²SCAN+rVV10": 1.0, "PBE0-D4": 1.0}}}, "parts_of_the_first_static_energy_kJ_per_mol": {"parting_the_rigid_molecules_in_rev-vdW-DF2": 268.9, "their_relaxing_in_the_gas_in_rev-vdW-DF2": -15.4, "the_D4_term_of_r²SCAN-D4": 133.8, "the_D4_term_of_PBE0-D4": 225.3}, "in_rev-vdW-DF2": {"mean_bonds_Å": {"measured": {"Cd–S": 2.623}, "relaxed_crystal": {"Cd–S": 2.652}, "gas": {"Cd–S": 2.654}}, "crystal": {"density_g_per_cm3": 1.708, "short_contacts_between_molecules_Å": {"S···H": 2.71, "C···H": 2.66, "S···C": 3.6, "Cd···C": 3.87}, "lowest_optical_modes_at_Γ_cm-1": "22 26 28 30 33 34 34 37 38 38 41 46", "space_group": "P2_1/c", "hall_symbol": "-P 2ybc", "cell_Å_and_degrees": [9.468, 10.741, 16.789, 90.0, 111.353, 90.0], "fractional_sites": "Cd 0.6833 0.4364 0.0551; S 0.7145 0.4205 0.2142; S 0.8577 0.2465 0.1254; S 0.7586 0.5528 0.9436; S 0.5722 0.6850 0.0281; N 0.8753 0.2189 0.2867; N 0.6404 0.7791 0.8985; C 0.8204 0.2883 0.2155; C 0.6536 0.6815 0.9498; C 0.8544 0.9949 0.2481; C 0.9865 0.3371 0.4221; C 0.6443 0.9919 0.9573; C 0.6129 0.7534 0.7461; C 0.9605 0.1032 0.2889; C 0.8566 0.2542 0.3670; C 0.5490 0.8900 0.8990; C 0.7183 0.7853 0.8369; H 0.9200 0.9082 0.2563; H 0.7939 0.0116 0.1794; H 0.7715 0.9828 0.2795; H 0.9854 0.4273 0.3906; H 0.0966 0.2918 0.4337; H 0.9766 0.3543 0.4847; H 0.5761 0.0772 0.9506; H 0.7435 0.0152 0.9408; H 0.6852 0.9624 0.0248; H 0.6775 0.7551 0.7033; H 0.5197 0.8214 0.7215; H 0.5628 0.6602 0.7437; H 0.0269 0.0835 0.3567; H 0.0408 0.1193 0.2563; H 0.8532 0.1671 0.4009; H 0.7464 0.3010 0.3513; H 0.4544 0.8611 0.9181; H 0.5005 0.9233 0.8324; H 0.8165 0.7224 0.8587; H 0.7617 0.8811 0.8390"}, "gas": {"Cd2(S2CNEt2)4": {"search": "The learned potential OrbMol-v2 relaxed 40 shaken starts, with any groups turned, and no other isomer tried. DFT relaxed the shape that it has in the crystal's start, and the potential's lowest. They ended within 0.3 kJ/mol.", "ligand_atoms_at_bonding_distance": "Cd has 5 S (×2)", "dipole_D": 0.0, "symmetry_within_0.3_Å": {"symmetry_number": 1}, "lowest_modes_cm-1": "4 14 17 23 25 26 32 40 42 48 54 64", "structure_Å": "Cd 1.350 -0.408 -1.301; Cd -1.350 0.408 1.301; S 2.865 -2.368 -0.606; S 2.127 -1.773 -3.450; S -2.865 2.368 0.606; S -2.127 1.773 3.450; S 1.221 2.117 -1.739; S -1.221 -2.117 1.739; S 1.201 1.090 1.080; S -1.201 -1.090 -1.080; N 3.528 -3.911 -2.680; N -3.528 3.911 2.680; N 0.828 3.655 0.397; N -0.828 -3.655 -0.397; C 2.897 -2.782 -2.287; C -2.897 2.782 2.287; C 1.047 2.410 -0.054; C -1.047 -2.410 0.054; C 2.408 -5.192 -4.489; C 5.667 -4.426 -1.520; C -2.408 5.192 4.489; C -5.667 4.426 1.520; C 1.898 4.300 2.550; C -0.622 5.115 -1.006; C -1.898 -4.300 -2.550; C 0.622 -5.115 1.006; C 3.593 -4.315 -4.090; C 4.202 -4.804 -1.728; C -3.593 4.315 4.090; C -4.202 4.804 1.728; C 0.602 3.959 1.820; C 0.789 4.813 -0.509; C -0.602 -3.959 -1.820; C -0.789 -4.813 0.509; H 2.503 -5.506 -5.540; H 1.469 -4.630 -4.380; H 2.354 -6.099 -3.866; H 5.741 -3.413 -1.099; H 6.226 -4.455 -2.468; H 6.144 -5.129 -0.821; H -2.503 5.506 5.540; H -1.469 4.630 4.380; H -2.354 6.099 3.866; H -5.741 3.413 1.099; H -6.226 4.455 2.468; H -6.144 5.129 0.821; H 1.679 4.556 3.598; H 2.411 5.158 2.089; H 2.578 3.436 2.541; H -0.603 5.995 -1.667; H -1.304 5.325 -0.169; H -1.024 4.261 -1.567; H -1.679 -4.556 -3.598; H -2.411 -5.158 -2.089; H -2.578 -3.436 -2.541; H 0.603 -5.995 1.667; H 1.304 -5.325 0.169; H 1.024 -4.261 1.567; H 4.543 -4.854 -4.231; H 3.623 -3.406 -4.707; H 4.114 -5.829 -2.125; H 3.658 -4.762 -0.774; H -4.543 4.854 4.231; H -3.623 3.406 4.707; H -4.114 5.829 2.125; H -3.658 4.762 0.774; H 0.106 3.099 2.289; H -0.104 4.805 1.853; H 1.462 4.609 -1.353; H 1.198 5.670 0.052; H -0.106 -3.099 -2.289; H 0.104 -4.805 -1.853; H -1.462 -4.609 1.353; H -1.198 -5.670 -0.052"}, "CdC10H20N2S4 (the monomer)": {"search": "The learned potential OrbMol-v2 relaxed 40 shaken starts, with its groups turned and its ligands swung about the metal. DFT relaxed the shape that it has in the crystal's start, and the potential's lowest. They ended within 0.3 kJ/mol.", "net_unpaired_electrons": 0, "ligand_atoms_at_bonding_distance": "Cd has 4 S", "dipole_D": 0.0, "symmetry_within_0.3_Å": {"symmetry_number": 2}, "lowest_modes_cm-1": "15 15 23 60 60 69 75 81 82 82 91 135", "structure_Å": "Cd 0.000 0.000 0.000; S -0.328 -2.167 -1.328; S 2.069 -0.366 -1.467; S -0.222 0.489 2.505; S -1.519 2.043 0.290; N 1.796 -2.612 -2.883; N -1.796 2.612 2.883; C 1.231 -1.791 -1.977; C -1.231 1.791 1.977; C 3.051 -1.510 -4.725; C 1.457 -5.047 -2.513; C -4.118 3.351 2.392; C -0.390 3.206 4.846; C 3.124 -2.351 -3.452; C 1.121 -3.825 -3.365; C -2.646 3.744 2.489; C -1.600 2.432 4.328; H 4.060 -1.356 -5.135; H 2.610 -0.527 -4.507; H 2.441 -2.005 -5.497; H 1.117 -4.895 -1.479; H 2.540 -5.242 -2.503; H 0.954 -5.939 -2.917; H -4.725 4.227 2.119; H -4.492 2.963 3.352; H -4.256 2.579 1.623; H -0.289 3.067 5.933; H -0.490 4.284 4.648; H 0.529 2.843 4.363; H 3.587 -3.330 -3.656; H 3.731 -1.845 -2.689; H 1.436 -3.977 -4.409; H 0.038 -3.639 -3.364; H -2.283 4.126 1.525; H -2.499 4.535 3.242; H -1.487 1.358 4.528; H -2.523 2.772 4.824"}}}, "run_times": ["r²SCAN single point on a molecule, to choose its spin, in VASP (74 atoms): 130 s on 32 vCPUs (AMD EPYC).", "rev-vdW-DF2 relaxation of a crystal and its cell in VASP (148 atoms): 614 s on 16 vCPUs (AMD EPYC).", "rev-vdW-DF2 force constants of a crystal by finite differences in VASP, 16 runs (296 atoms): 1,787 to 4,121 s each on 32 vCPUs (AMD EPYC, Intel Xeon).", "phonons and free energies from the force constants, in Phonopy (148 atoms): 6 s on 4 vCPUs (Intel Xeon).", "single points on a crystal, up to r²SCAN+rVV10, in VASP (148 atoms): 459 s on 16 vCPUs (AMD EPYC).", "single points on a crystal, up to PBE0, in VASP (148 atoms): 1,483 s on 16 vCPUs (AMD EPYC).", "rev-vdW-DF2 single point on a molecule in its crystal's shape, in VASP (74 atoms): 255 s on 32 vCPUs (AMD EPYC).", "a search of a molecule's shapes, with the learned potential OrbMol-v2, 4 runs (37 to 74 atoms): 64 to 270 s each on 8 vCPUs (AMD EPYC, Intel Xeon).", "rev-vdW-DF2 relaxation of a molecule in VASP, 2 runs (74 atoms): 1,192 to 1,768 s each on 32 vCPUs (AMD EPYC).", "rev-vdW-DF2 force constants of a molecule by finite differences in VASP, 9 runs (74 atoms): 2,096 to 3,550 s each on 32 vCPUs (AMD EPYC, Intel Xeon).", "single points on a molecule, up to r²SCAN+rVV10, in VASP (74 atoms): 832 s on 32 vCPUs (AMD EPYC).", "single points on a molecule, up to PBE0, in VASP (74 atoms): 2,794 s on 32 vCPUs (AMD EPYC).", "r²SCAN single point on a molecule, to choose its spin, in VASP (37 atoms): 57 s on 16 vCPUs (AMD EPYC).", "rev-vdW-DF2 relaxation of a molecule in VASP, 2 runs (37 atoms): 376 to 1,105 s each on 16 vCPUs (AMD EPYC, Intel Xeon).", "rev-vdW-DF2 force constants of a molecule by finite differences in VASP, 2 runs (37 atoms): 1,975 to 2,797 s each on 16 vCPUs (Intel Xeon).", "single points on a molecule, up to r²SCAN+rVV10, in VASP (37 atoms): 682 s on 16 vCPUs (AMD EPYC).", "single points on a molecule, up to PBE0, in VASP (37 atoms): 270 s on 16 vCPUs (AMD EPYC)."]}